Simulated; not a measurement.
{"formula": "CaNiGe", "space_group": "P2_1/c", "property": "plasma frequency and Fermi velocity", "method": {"name": "r²SCAN", "program": "The DFT code and BoltzTraP2 26.3.1", "known_error": "In our tests on 28 metals, its plasma frequencies missed the measured ones by 13% in the median and were mostly too high, most of all in the magnets Fe and FeSn, at 1.7 and 2.6 times the measured."}, "notes": ["BoltzTraP2 interpolated the bands from 709 irreducible k-points. The sums over the Fermi surface are at 300 K, without spin–orbit coupling. The plasma frequency is Drude's, unscreened. All electrons are taken to have one mean free path λ, which isn't calculated. Correlations that make electrons heavier are left out."], "values": {"plasma_frequency_eV": 2.54, "rms_fermi_velocity_1e5_m_per_s": 4.13, "resistivity_times_mean_free_path_1e-16_ohm_m2": 33.1, "lowest_plasma_frequency_eV": 1.98, "highest_plasma_frequency_eV": 2.92, "resistivity_times_mean_free_path_along_best_axis_1e-16_ohm_m2": 27.2, "resistivity_times_mean_free_path_along_worst_axis_1e-16_ohm_m2": 52.4}, "structure": {"cell": {"a": 5.988, "b": 5.948, "c": 7.441, "beta": 119.5}, "sites": [["Ca", "4e", 0.2002, 0.1407, 0.3915], ["Ni", "4e", 0.387, 0.5954, 0.322], ["Ge", "4e", 0.2612, 0.6421, 0.5668]], "relaxed_in": "r²SCAN", "starting_structure": "a calculated one from the Alexandria database"}, "ground_state": {"method": "r²SCAN", "program": "dft", "energy_above_hull_meV_per_atom": 0, "magnetic_order": "none"}, "notes_on_the_results": {"notes": ["The plasma frequency is 2.92 eV at 13° from [10−1], 2.63 along b and 1.98 at 2° from [101], with a root mean square of 2.54. On their own k-mesh, these sums have 0.28 states per eV and atom at the Fermi level.", "The resistivity times λ is 27.2 × 10⁻¹⁶ Ω m² at 19° from a, 28.8 along b and 52.4 at 19° from the normal to the ab plane, with a harmonic mean of 33.1."]}, "run_times": {"this_property": ["r²SCAN single point with band energies, 5 runs (12 atoms, 192 k-points): from 12 s (bands at 102 k-points) to 33 s (bands at 709 k-points) on 16 vCPUs (AMD EPYC), summing to 2.1 min.", "BoltzTraP2, band interpolation and Boltzmann transport, 3 runs (12 atoms, 5 bands): from 4 s (102 irreducible k-points) to 5 s (709 irreducible k-points) on 4 vCPUs (AMD EPYC), summing to 13 s.", "Together these used 34 vCPU-minutes."]}}